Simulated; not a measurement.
{"film": "amorphous SiOₓ with x = 1.5", "guest": "Rb", "charge": "+1", "method": "Plane-wave PAW DFT in our DFT code, at Γ, in fixed periodic cells with one added atom of the guest. Many starts were proposed by a learned potential, and r²SCAN found every structure here, with a cutoff of 330 eV, coarse grids and a held total spin. Energies are single points at those structures, with a free spin and the program's search for lower electronic states, in r²SCAN, r²SCAN+rVV10 and PBEsol at 570 eV, and in HSE06 and DD-PBE0 at 510 eV. (The cutoffs are smooth, and the program's warnings quote their upper ends, 10% higher.) Another method may prefer another site, spin or path than r²SCAN's. DD-PBE0 is PBE0 with 1/ε∞ of exact exchange, here 0.39. A full shell with a wide gap was tested for a magnetic state only in r²SCAN. There is no spin–orbit coupling, and no thermal or zero-point term. A cell's highest filled and lowest empty Kohn–Sham levels are given where they lie at the guest, shifted for its images, which can put them outside the gap.", "cells": "The film is modelled by 5 periodic cells, with no surface, which were chosen from 12 for a low energy and a wide gap. Each was built from chosen groups, with no dangling bond, by Wooten, Winer and Weaire's bond switching on our own rough springs, at a chosen 2.2 g/cm³, so its chemistry is assumed, and a deposited film has more defects. The learned potential PET-MAD-S 1.6 then relaxed each, with or without a brief anneal, and kept whichever of 60 or more local disturbances lowered it, and r²SCAN+rVV10 relaxed it to zero stress. This record uses 2 of them.", "check_against_measurements": "This film and charge haven't been checked. In the method's main check, which it missed, singly charged ions' barriers in SiO₂ and As₂Se₃ were about a quarter too low. Six looser comparisons were from 56% too low to 31% too high, and four disputed or doubtful measurements were missed by factors of 2 to 9.", "known_errors": "Cells' barriers scatter by a median 21% of their mean. A missed chain leaves a barrier too high, and a missed site too low. Searched twice as hard from another seed, 11 barriers under 2.8 eV moved by a mean of 7% (37% at worst). Higher ones are usually too high: 11 moved by a mean of 12% (39% at worst), mostly downwards. The RPA, at r²SCAN's structures, differed from 113 full shells' barriers by a mean of 4%, and VASP's r²SCAN from 14 barriers by 1%. In cells four times as large, 9 barriers at charge +1 moved by a mean of 1.4%, and 3 other saddles weren't found again. Real films have rarer and deeper traps, and other defects, than a few small cells do.", "film_alone": {"atoms_in_a_cell": {"Si": 44, "O": 66}, "density_g_per_cm3": 2.22, "r²SCAN_permittivity_at_Γ_as_a_median_of_three_cells": {"static": 4.45, "optical": 2.58}, "gap_at_Γ_eV": {"r²SCAN": 3.25, "r²SCAN+rVV10": 3.2, "PBEsol": 2.83, "HSE06": 4.02, "DD-PBE0": 5.84}}, "definitions": "A cell's barrier is the highest top on the lowest chain of hops found that takes the guest from its lowest site to a site at least 10 Å away, and counts from the lowest site. The search, in r²SCAN, pulled the guest from the low sites in many directions, ran elastic bands between some of them, converged the saddles that mattered, and relaxed to both sides of each. The other methods were run only at the first site and r²SCAN's one or two highest tops, so they can miss their own highest. It's that atom's own barrier, with no field and no other defect. The charge is the whole cell's, and the barrier has no correction for its images. The film's strain energy is that of its atoms as they stand, with the guest taken away, over the untouched film. Its lasting change compares the last site with the first, each emptied and relaxed. Two of the film's atoms count as bonded up to 0.33 Å over their covalent radii's sum, unless both are Si, Ge, B or P and they share two or more N, O or C neighbours. A bond is listed as broken or made only if their distance also changes by over 0.5 Å, and a metal's contacts with metals, Si or Ge aren't listed.", "this_charge's_mean_energy_over_the_stablest_at_mid-gap_eV": {"r²SCAN": 0.0, "HSE06": 0.0}, "mean_barrier_eV": {"r²SCAN": 1.93, "r²SCAN+rVV10": 1.88, "PBEsol": 1.73, "HSE06": 1.98, "DD-PBE0": 1.93}, "methods_spread_percent_of_r²SCAN's": 13, "methods_agree_on_the_cells'_order": true, "rates": {"about": "log₁₀ of the rate a second of such a move, from each method's mean barrier, with an assumed prefactor of 10¹³ a second, no field, and the film and the charge unchanged. An error of 0.2 eV is 1.5 powers of ten at 400 °C.", "100 °C": {"r²SCAN": -13.1, "r²SCAN+rVV10": -12.4, "PBEsol": -10.4, "HSE06": -13.7, "DD-PBE0": -13.1, "r²SCAN's_slowest_and_fastest_cells": [-13.9, -12.1]}, "400 °C": {"r²SCAN": -1.4, "r²SCAN+rVV10": -1.1, "PBEsol": 0.0, "HSE06": -1.8, "DD-PBE0": -1.4, "r²SCAN's_slowest_and_fastest_cells": [-1.9, -0.9]}}, "by_cell": {"cell 1": {"search": "113 pulls and 7 bands met 22 sites and 9 converged saddles, in 4,544 force calls, of which the last 3,706 gained little or nothing.", "barrier_eV": {"r²SCAN": 1.86, "r²SCAN+rVV10": 1.84, "PBEsol": 1.67, "HSE06": 1.87, "DD-PBE0": 1.79}, "r²SCAN": {"lowest_site": {"film's_bonds_changed": {"broken": {"Si–Si": 1, "Si–O": 1}, "made": {"Si–O": 1, "Si–Si": 1}}, "neighbours_Å": "O 2.90, O 3.02, O 3.21, O 3.23, O 3.28, O 3.31", "cell's_moment_μB": 0, "film's_strain_energy_eV": -0.54, "atoms_within_3.6_Å_of_the_guest_xyz": "O -1.31 -1.49 -2.11; O 0.81 2.02 2.09; O -2.46 -0.31 2.04; O -1.34 1.91 -2.24; O 0.75 -1.93 2.54; O 1.94 -2.66 0.36"}, "highest_top": {"distance_from_the_lowest_site_Å": 6.4, "film's_bonds_changed_since_then": "none", "neighbours_Å": "O 2.53, O 2.57, O 2.60, O 2.88, O 3.10, O 3.16, O 3.22, O 3.33, Si 3.37", "cell's_moment_μB": 0, "film's_strain_energy_eV": 0.34, "atoms_within_3.6_Å_of_the_guest_xyz": "O -0.84 -2.21 -0.91; O 1.77 0.16 1.85; O -0.99 2.33 -0.60; O 0.27 2.30 1.72; Si -1.19 -1.58 -2.39; Si 0.88 1.20 2.72; O 2.65 -1.62 0.05; O -0.47 -2.66 1.64; O -0.36 0.32 3.19; O -0.01 1.62 -2.91; Si -0.55 3.24 0.69; Si 0.12 0.08 -3.37; Si 2.84 -1.01 1.56; Si -0.78 -3.39 0.20; Si -0.99 2.68 -2.19"}, "hops": [{"top_eV": 0.85, "neighbours_at_the_top_Å": "O 2.61, O 2.69, O 2.73, O 2.79, O 3.10", "next_site_eV": 0.04, "neighbours_there_Å": "O 2.88, O 2.94, O 3.01, O 3.09, O 3.10, O 3.20, O 3.27, O 3.29, O 3.35", "guest_moves_Å": 5.6, "film's_largest_move_Å": 0.1}, {"top_eV": 1.86, "neighbours_at_the_top_Å": "O 2.53, O 2.57, O 2.60, O 2.88, O 3.10, O 3.16, O 3.22, O 3.33, Si 3.37", "next_site_eV": 0.05, "neighbours_there_Å": "O 3.00, O 3.09, O 3.14, O 3.19, O 3.31, O 3.32, O 3.33, O 3.46", "guest_moves_Å": 6.1, "film's_largest_move_Å": 0.2}, {"top_eV": 1.68, "neighbours_at_the_top_Å": "O 2.55, O 2.67, O 2.71, O 2.76, O 2.77, O 2.88, O 2.98", "next_site_eV": 0.04, "neighbours_there_Å": "O 2.88, O 2.94, O 3.01, O 3.09, O 3.10, O 3.20, O 3.27, O 3.29, O 3.35", "guest_moves_Å": 6.6, "film's_largest_move_Å": 0.2, "lesser_sites_passed": 1}], "film's_bonds_changed_at_the_end": "none", "lasting_change_in_the_film_eV": 0.0}}, "cell 2": {"search": "118 pulls and 5 bands met 16 sites and 6 converged saddles, in 3,924 force calls, of which the last 3,640 gained little or nothing.", "barrier_eV": {"r²SCAN": 1.99, "r²SCAN+rVV10": 1.93, "PBEsol": 1.79, "HSE06": 2.09, "DD-PBE0": 2.07}, "r²SCAN": {"lowest_site": {"film's_bonds_changed": "none", "neighbours_Å": "O 2.84, O 3.03, O 3.05, O 3.10, O 3.15, O 3.46", "cell's_moment_μB": 0, "film's_strain_energy_eV": 0.21, "atoms_within_3.6_Å_of_the_guest_xyz": "O 1.23 -2.56 -0.10; O -0.27 2.30 -1.96; O 2.14 1.86 -1.11; O -3.06 0.39 -0.27; O -2.10 0.89 2.17; O 2.37 -1.59 1.94; O -0.21 -2.66 -2.27; Si -3.17 1.37 1.02"}, "highest_top": {"distance_from_the_lowest_site_Å": 7.5, "film's_bonds_changed_since_then": "none", "neighbours_Å": "O 2.57, O 2.63, O 2.69, O 2.73, O 2.74, O 3.04, O 3.10, O 3.40", "cell's_moment_μB": 0, "film's_strain_energy_eV": 0.77, "atoms_within_3.6_Å_of_the_guest_xyz": "O -2.14 0.83 1.15; O -1.92 -1.72 0.50; O 0.71 2.60 0.09; O 2.52 0.82 -0.63; O 1.89 -1.71 -1.00; Si 2.37 -0.35 -1.76; O 1.22 0.10 -2.78; O -1.00 1.40 -2.57; Si 2.26 2.11 0.33; Si -2.84 -0.62 1.33; Si -0.90 -3.03 0.69; Si -2.60 2.13 0.19; O 1.28 -1.63 2.69; O 2.39 1.61 1.84; Si 1.25 -3.15 -0.54; Si -0.66 3.52 0.12"}, "hops": [{"top_eV": 1.78, "neighbours_at_the_top_Å": "O 2.56, O 2.66, O 2.75, O 2.75, O 2.78, O 2.90, O 3.25, Si 3.33", "next_site_eV": 0.27, "neighbours_there_Å": "O 2.92, O 2.98, O 3.02, O 3.07, O 3.08, O 3.13, O 3.16, O 3.23, O 3.35, O 3.35, O 3.43", "guest_moves_Å": 5.9, "film's_largest_move_Å": 0.2, "lesser_sites_passed": 1}, {"top_eV": 1.99, "neighbours_at_the_top_Å": "O 2.57, O 2.63, O 2.69, O 2.73, O 2.74, O 3.04, O 3.10, O 3.40", "next_site_eV": 0.0, "neighbours_there_Å": "O 2.84, O 3.03, O 3.05, O 3.10, O 3.15, O 3.46", "guest_moves_Å": 8.5, "film's_largest_move_Å": 0.2, "lesser_sites_passed": 1}], "film's_bonds_changed_at_the_end": "none", "lasting_change_in_the_film_eV": 0.0}}}, "run_times": ["further relaxations at one charge, in r²SCAN at the searches' cutoff, in our DFT code, 2 runs (111 atoms): 53 to 59 s each on one H100.", "a stretch of the search for hops, in r²SCAN at the searches' cutoff, in our DFT code, 2 runs (111 atoms): 376 to 431 s each on one H100.", "single points in r²SCAN, with the search for lower states, in our DFT code, 5 runs (110 to 111 atoms): 117 to 436 s each on 8 vCPUs (AMD EPYC 9755).", "single points in r²SCAN, then r²SCAN+rVV10, then PBEsol, with the search for lower states, in our DFT code, 5 runs (111 atoms): 97 to 142 s each on 8 vCPUs (AMD EPYC 9755).", "single points in HSE06, then DD-PBE0, with the search for lower states, in our DFT code, 5 runs (111 atoms): 16 to 36 s each on one H100.", "relaxations of the film with the guest taken out, in r²SCAN at the searches' cutoff, in our DFT code, 2 runs (110 atoms): 151 to 195 s each on 4 vCPUs (AMD EPYC 9755)."]}